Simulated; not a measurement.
{"formula": "Cu2FeGeTe4", "space_group": "I-42m", "property": "band gap and magnetic moments under pressure", "method": {"name": "r²SCAN+rVV10, from cells of slightly less and more volume with the shape and atoms relaxed, at 0 K", "program": "dft", "known_error": "In our tests of r²SCAN on nine mostly stiff crystals without moments, the gap's dE/d ln V was on average 1.0 eV from the measured one and its dE/dP 7 meV per GPa, though a soft crystal's error per GPa can be many times that, and those tests say nothing of a magnet's slopes."}, "notes": ["The slopes leave out spin–orbit coupling, which can change them.", "The remaining notes are on the crystal's structure and ground state.", "r²SCAN+rVV10 can choose the wrong magnetic order, or give one to a crystal that really has none."], "caution": "Some of these results are doubtful; see the notes after them.", "structure": {"cell": {"a": 6.002, "c": 11.783}, "sites": [["Cu", "4d", 0, 0.5, 0.25], ["Fe", "2a", 0, 0, 0], ["Ge", "2b", 0, 0, 0.5], ["Te", "8i", 0.2468, 0.2468, 0.1311]], "relaxed_in": "r²SCAN+rVV10", "starting_structure": "a calculated one from the Alexandria database"}, "values": {"gap_slope_with_pressure_meV_per_GPa": 5.3, "gap_slope_with_log_volume_eV": -0.3, "least_direct_gap_slope_with_log_volume_eV": null, "log_moment_slope_with_log_volume": 0.25, "hydrostatic_bulk_modulus_GPa": 57.1}, "ground_state": {"method": "r²SCAN+rVV10", "program": "dft", "energy_above_hull_meV_per_atom": 39, "band_gap_eV": 0.13, "band_gap_with_spin_orbit_eV": 0.08, "magnetic_order": "antiferromagnetic"}, "notes_on_the_results": {"notes": ["With 1% less and more volume (steps of 0.01 in ln V), and the shape and atoms relaxed, in the same magnetic order, the pressure changes by +0.58 and −0.56 GPa, which is a bulk modulus of 57.1 GPa. Each 1% of volume changes a by 0.32% and c by 0.36%.", "The r²SCAN+rVV10 gap changes by +3 meV when squeezed and by −3 meV when stretched, so dE/d ln V is −0.30 eV and dE/dP is 5.3 meV per GPa.", "The least direct gap changes by +8 meV when squeezed and by −13 meV when stretched. Those make no single slope. The squeezed side alone gives a dE/d ln V of −0.76 eV and the stretched side −1.28, and neither counts as a result.", "The integral of the spin density's size, which is 0.48 μB per atom, changes by −0.25% when squeezed and by +0.24% when stretched, so d ln m/d ln V is 0.25.", "A slope of under 1 eV in the volume is within the method's error, so even its sign is unsure.", "The remaining notes are on the crystal's structure and ground state.", "Calculated moments can open a gap as narrow as this crystal's in one that is really a metal, as r²SCAN's do in TaSe₂, though a real gap may also be wider."]}, "run_times": {"this_property": ["r²SCAN+rVV10 relaxation in a fixed cell, 7 runs (16 atoms, 98 k-points, spin-polarised): from 29 s (1 step) to 1.9 min (4 steps) on 16 vCPUs (Intel Xeon), summing to 8.7 min.", "r²SCAN+rVV10 single point with band energies, 3 runs (16 atoms, 98 k-points, spin-polarised): from 72 s to 2.0 min (both of those: bands at 105 k-points) on 16 vCPUs (Intel Xeon), summing to 4.8 min.", "Together these used 3.6 vCPU-hours."]}}